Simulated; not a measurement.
{"formula": "TiPd14Ag", "space_group": "P4/mmm", "property": "optical response and colour of a metal", "method": {"name": "r²SCAN", "program": "dft", "known_error": "In our tests on 21 metals, its reflectance near 633 nm missed the measured one by 4 percentage points in the median, but by 19 to 28 in copper, TiN and AuAl₂, and in an earlier test by 38 in VN."}, "notes": ["The spectrum is that of independent particles, without local fields or spin–orbit coupling. The free electrons' damping isn't calculated, but taken as 0.1 eV. The transitions between bands are smeared by 0.1 eV, and their lifetimes, which would smooth peaks and dips, are left out.", "A reflectance is a flat surface's at normal incidence, and the colour is that of its mirror reflection in daylight. They and ε are means over polarisations. The film is free-standing and has that mean ε, and the sunlight is AM1.5G. The sphere is far smaller than the wavelength, and a value for a range is a mean over photon energy.", "The lowest plasmon is taken as the first energy at which ε₁ rises through zero with an ε₂ under 2, or under 5 if that zero is sharp. The strongest peak of energy loss can lie far higher."], "structure": {"cell": {"a": 5.566, "c": 7.758}, "sites": [["Ti", "1a", 0, 0, 0], ["Pd", "1b", 0, 0, 0.5], ["Pd", "1d", 0.5, 0.5, 0.5], ["Pd", "2e", 0, 0.5, 0.5], ["Pd", "2f", 0, 0.5, 0], ["Pd", "8r", 0.2453, 0.2453, 0.2462], ["Ag", "1c", 0.5, 0.5, 0]], "relaxed_in": "r²SCAN", "starting_structure": "a calculated one from the Alexandria database"}, "values": {"unscreened_plasma_energy_of_free_electrons_eV": 4.55, "least_unscreened_plasma_energy_over_polarisations_eV": 3.98, "polarisation_of_plasmon_and_onset": "across c", "lowest_plasmon_eV": 7.95, "interband_onset_eV": null, "reflectance_percent": {"450 nm": 64, "550 nm": 70, "633 nm": 70, "650 nm": 70}, "permittivity_at_633_nm": {"ε1": -15, "ε2": 24}, "interband_ε2": {"0.5 eV": 98, "0.75 eV": 79, "1 eV": 59, "1.25 eV": 47, "1.5 eV": 36, "2 eV": 24, "3 eV": 12, "5 eV": 5.3}, "plasmonic_quality_−ε1/ε2_at_633_nm": 0.61, "colour_CIELAB": {"L*": 87, "a*": -1, "b*": 4, "C*": 4}, "sunlight_absorbed_by_an_opaque_piece_percent": 28, "daylight_through_a_10_nm_film_percent": 19, "width_of_hyperbolic_range_eV": 0.0, "absorption_of_a_small_sphere_in_water_um2_per_um3": {"400 to 700 nm": 14, "700 to 1350 nm": 3.0}, "mean_interband_ε2_from_800_to_2500_nm": 62}, "ground_state": {"method": "r²SCAN", "program": "dft", "energy_above_hull_meV_per_atom": 21, "magnetic_order": "none"}, "notes_on_the_results": {"notes": ["The free electrons' plasma energy is 4.55 eV (4.8 across c and 4.0 along c). The plasmon is given for light polarised across c, where the crystal conducts best. With the transitions between bands, the lowest plasmon lies at 7.95 eV, where that polarisation's ε₁ rises through zero and ε₂, with the free electrons' part, is 1.5. By axis, the lowest plasmons are: 7.95 eV across c and 7.94 eV along c.", "For light polarised across c, the ε₂ of the transitions between bands is already over 1 at 0.3 eV, the lowest energy that is looked at, so no onset is given. A clear window, in which it stays under 1 just above the plasmon, is looked for only where the plasmon lies under 5 eV.", "The absorption of a small sphere of it in water has no strong, clear peak between 0.5 and 5 eV, but rises to 102 μm² per μm³ by 5 eV. The sphere's plasmon needs ε₁ near −3.5 and a small ε₂."]}, "run_times": {"this_property": ["r²SCAN single point with independent-particle optics (16 atoms, 256 k-points, 292 bands, k·p interpolation between the k-points): 11 min on 4 vCPUs (Intel Xeon)."]}}